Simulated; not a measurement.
{"formula": "Ba3AgSi2O8", "space_group": "C2/m", "property": "effective masses", "method": {"name": "r²SCAN without spin–orbit coupling or phonons, as the bare bands' conductivity masses, averaged over each edge's carriers at 300 K", "program": "The DFT code and BoltzTraP2 26.3.1"}, "notes": ["A carrier's mass is the harmonic mean over directions.", "The distance to the next band is the least at one k-point, among the states within 0.1 eV of the edge.", "The moments are held in their order, which a real crystal may have lost at 300 K. Another order, even of nearly the same energy, can halve or double a heavy mass.", "The remaining notes are on the crystal's structure and ground state.", "r²SCAN can choose the wrong magnetic order, or give one to a crystal that really has none."], "caution": "Some of these results are doubtful; see the notes after them.", "values": {"electron_mass_mₑ": 4.9, "electron_masses_by_direction_mₑ": {"along b": 3.4, "at 14° from [101]": 3.5, "at 21° from c": 28}, "electron_density_of_states_mass_mₑ": 4.2, "effective_density_of_conduction_states_at_300_K_per_cm3": 2.2e+20, "distance_to_the_next_conduction_band_of_its_spin_eV": 4.37, "hole_mass_mₑ": 3.6, "hole_masses_by_direction_mₑ": {"along b": 2.9, "at 11° from the normal to the bc plane": 3.3, "at 11° from c": 5.0}, "hole_density_of_states_mass_mₑ": 3.7, "effective_density_of_valence_states_at_300_K_per_cm3": 1.8e+20, "distance_to_the_next_valence_band_of_its_spin_eV": 0.08}, "structure": {"cell": {"a": 9.765, "b": 5.83, "c": 7.423, "beta": 93.25}, "sites": [["Ag", "2a", 0, 0, 0], ["Ba", "2c", 0, 0, 0.5], ["Ba", "4i", 0.3389, 0, 0.8323], ["Si", "4i", 0.3257, 0, 0.2794], ["O", "4i", 0.162, 0, 0.205], ["O", "4i", 0.3289, 0, 0.4956], ["O", "8j", 0.1015, 0.2727, 0.803]], "relaxed_in": "r²SCAN", "starting_structure": "a calculated one from the Alexandria database"}, "ground_state": {"method": "r²SCAN", "program": "dft", "energy_above_hull_meV_per_atom": 65, "magnetic_order": "antiferromagnetic"}, "notes_on_the_results": {"notes": ["The gap of these bands, 0.50 eV, is well under HSE06's, 1.54, so their edges may be other states than the real ones, or have other shapes.", "The magnetic cell is twice as large as the crystal's primitive cell. That folds the bands, so the next band can be the same one, brought from another wavevector.", "The remaining notes are on the crystal's structure and ground state.", "The crystal's relaxation began in space group P-3m1 with 14 atoms in the primitive cell, and didn't keep that symmetry.", "Without a U, the gap in r²SCAN of a compound with moments on an open d shell can be several times too narrow."], "on_the_method": {"known_error": "We have no test on magnets or on bands as narrow as its electrons' and holes', whose masses depend strongly on the functional, and whose real carriers often hop as small polarons."}}, "run_times": {"this_property": ["r²SCAN single point with band energies, 5 runs (28 atoms, 96 k-points, spin-polarised): from 27 s (bands at 39 k-points) to 3.8 min (bands at 320 k-points) on 16 vCPUs, summing to 7.6 min.", "BoltzTraP2, band interpolation and Boltzmann transport (28 atoms, 12 bands, 540 irreducible k-points): 6 s on 4 vCPUs (Intel Xeon).", "Together these used 2.0 vCPU-hours."]}}